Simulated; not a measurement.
{"formula": "C8H30N4O12P4", "space_group": "P-1", "property": "band gap", "method": {"name": "HSE06, without phonons or spin–orbit coupling, but for the values that name the coupling", "program": "dft", "known_error": "In our tests on crystals of molecules or rare-gas atoms, HSE06's gap was 2 to 4.6 eV narrower than our G₀W₀'s and 3.8 narrower than one measured band gap, though 0.3 above one edge of absorption."}, "notes": ["Coordinates of k are in the reciprocal axes of the conventional cell."], "structure": {"cell": {"a": 5.647, "b": 8.02, "c": 10.493, "alpha": 72.51, "beta": 79.27, "gamma": 85.34}, "sites": [["C", "2i", 0.0797, 0.0762, 0.4586], ["C", "2i", 0.2734, 0.0499, 0.9049], ["C", "2i", 0.3103, 0.2327, 0.9129], ["C", "2i", 0.3675, 0.3726, 0.7752], ["H", "2i", 0.0293, 0.1928, 0.4919], ["H", "2i", 0.0172, 0.4821, 0.7545], ["H", "2i", 0.0581, 0.2976, 0.7198], ["H", "2i", 0.1234, 0.8453, 0.6962], ["H", "2i", 0.1138, 0.0098, 0.2793], ["H", "2i", 0.1217, 0.0484, 0.8545], ["H", "2i", 0.1585, 0.2249, 0.2561], ["H", "2i", 0.1484, 0.2765, 0.9712], ["H", "2i", 0.1867, 0.4744, 0.6039], ["H", "2i", 0.2686, 0.0433, 0.4651], ["H", "2i", 0.2339, 0.9604, 1.0069], ["H", "2i", 0.2666, 0.5394, 1.0105], ["H", "2i", 0.4333, -0.0001, 0.8507], ["H", "2i", 0.4583, 0.2283, 0.9676], ["H", "2i", 0.4929, 0.7545, 0.5109], ["P", "2i", 0.3801, 0.6971, 0.3404], ["P", "2i", 0.4449, 0.5807, 0.7972], ["O", "2i", 0.217, 0.8204, 0.2532], ["O", "2i", 0.2427, 0.6081, 0.9163], ["O", "2i", 0.2628, 0.5385, 0.4408], ["O", "2i", 0.3072, 0.4387, 0.1631], ["O", "2i", 0.4067, 0.7283, 0.6738], ["O", "2i", 0.4867, 0.196, 0.5901], ["N", "2i", 0.0548, 0.1189, 0.3138], ["N", "2i", 0.1472, 0.4104, 0.7092]], "relaxed_in": "r²SCAN+rVV10", "starting_structure": "a measured one from the Crystallography Open Database"}, "values": {"band_gap_eV": 7.64, "gap_type": "direct", "valence_top_at": "zone-boundary point k = (0, 0.5, 0)", "conduction_bottom_at": "zone-boundary point k = (0, 0.5, 0)", "least_direct_gap_eV": 7.64, "band_gap_with_spin_orbit_eV": 7.64}, "ground_state": {"method": "r²SCAN+rVV10", "program": "dft", "energy_above_hull_meV_per_atom": 79, "band_gap_eV": 6.38, "magnetic_order": "none"}, "notes_on_the_results": {"notes": ["Spin–orbit coupling doesn't change the gap in r²SCAN on this structure, and so is taken not to change HSE06's."]}, "run_times": {"this_property": ["HSE06 single point with band energies (58 atoms, 18 k-points, bands at 6 k-points): 34 s on 16 vCPUs (AMD EPYC).", "r²SCAN single point, 2 runs (58 atoms): 7 s (24 k-points) and 17 s (96 k-points) on 16 vCPUs (AMD EPYC).", "r²SCAN single point with band energies, 2 runs (58 atoms, 24 k-points): 12 s (bands at 34 k-points) and 21 s (bands at 113 k-points) on 16 vCPUs (AMD EPYC).", "r²SCAN+SOC single point with band energies (58 atoms, 24 k-points, with a search for the band edges over many further k-points): 23 s on 16 vCPUs (AMD EPYC).", "Together these used 30 vCPU-minutes.", "Of these, the runs added for a study of the band edges with spin–orbit coupling (methods run: r²SCAN, r²SCAN+SOC) used 21 vCPU-minutes.", "A calculation may also rest on runs that weren't added for it."]}}